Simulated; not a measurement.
{"formula": "WN2", "space_group": "Fd-3m", "property": "point defect", "of": {"defect": "interstitial Li"}, "method": {"name": "HSE06 supercell at one k-point, with the atoms held where r²SCAN left them after a search in PBEsol, and corrected for its size", "program": "VASP 6.6.1, with our DFT code for the band gap and the permittivities, and pydefect 0.10.1 for the correction"}, "notes": ["Charges from +1 to −1 were calculated, in a supercell of 48 atoms whose images lie 12.0 Å apart. There, at one mean-value k-point, away from Γ, VASP relaxed five defect structures with PBEsol, and then, with r²SCAN, the best at each charge that the defect held. A relaxation stops, often at its first step in the second functional, once it is predicted to gain under 4 meV more in the first or 8 meV in the second, and that gain is counted. One that runs out of steps may have up to 50 meV left. The size correction (after Kumagai and Oba) uses a static permittivity of 24.", "Only its likeliest places were calculated, so a lower one may have been missed. Only the nearest neighbours are listed, so longer bonds may be left out.", "A shallow level's depth isn't the hybrid's own, since the model takes its mass and permittivity from the study in r²SCAN."], "caution": "Some of these results are doubtful; see the notes after them.", "structure": {"origin_choice": 2, "cell": {"a": 8.504}, "sites": [["W", "8a", 0.125, 0.125, 0.125], ["N", "16c", 0, 0, 0]], "relaxed_in": "r²SCAN", "starting_structure": "a calculated one from the Materials Project"}, "values": {"host_band_gap_eV": 1.38, "stable_charges": [1, 0], "transition_levels": [{"charges": "+1/0", "above_valence_band_eV": 1.38, "below_conduction_band_eV": 0.0, "kind": "shallow donor"}]}, "ground_state": {"method": "r²SCAN", "program": "our DFT code", "energy_above_hull_meV_per_atom": 166, "magnetic_order": "none"}, "notes_on_the_results": {"notes": ["VASP then ran HSE06 on two of the defect's structures and on the perfect cell, with the atoms held. Those are the states that were stable in r²SCAN or might become so, and the hybrid hasn't tested any other charge. The valence-band top is the perfect cell's highest level, moved by r²SCAN's step from its k-point to the true top, and the gap of 1.4 eV is HSE06's by our DFT code. These values leave out spin–orbit coupling, which narrows the ground state's gap by 0.05 eV.", "As the Fermi level rises through the gap, the defect's charge goes from +1 to 0. (+1/0) is shallow: no deeper state of its electron was found, and a hydrogen-like model with a calculated band mass of 0.23 free-electron masses binds it by under 0.01 eV. No negative state was found to be stable in the gap.", "Counting from the valence-band top, the study from r²SCAN's energies, in the same gap, has (+1/0) shallow, under 0.01 eV from the conduction-band bottom by a hydrogen-like model.", "At a charge of +1, it has 2 N at 2.08 to 2.15 Å.", "In HSE06 some of the charge is in a band at a charge of 0, so that state is left out.", "These further numbers aren't settled. A state at a charge of 0 isn't counted, since some of the charge is in a band. If it is counted, then by HSE06's own states, at +1 and 0, (+1/0) lies 0.52 eV inside the conduction band. The energy of so spread an electron depends on the cell. At its one k-point, the perfect crystal's lowest empty level lies 0.73 eV above the conduction-band bottom, and the electron gains up to 0.11 eV by exchange with itself.", "The remaining notes are on the crystal's structure and ground state.", "The crystal's relaxation moved far from the starting structure.", "The crystal's relaxation began in space group I-42d with 6 atoms in the primitive cell, and ended within 0.03 Å of the higher symmetry of space group Fd-3m.", "Another structure of this formula, one from the Materials Project in space group P6_3/mmc, lies 59 meV per atom below the crystal.", "At its size, the gap in r²SCAN is typically 20 to 40% too narrow, by our tests, and can be under half the real one."], "on_the_method": {"known_error": "This sort of defect wasn't checked systematically, but donors' levels deeper than 0.1 eV were 0.3 eV from measured ones on average, and anion vacancies' 0.5 eV."}}, "run_times": {"this_property": ["Our DFT code, r²SCAN single point (6 atoms, 6×6×6 k-mesh): 8 s on 4 vCPUs (AMD EPYC).", "Our DFT code, HSE06 single point with band energies (6 atoms, 5×5×5 k-mesh, bands at 1 k-point): 33 s on 16 vCPUs (AMD EPYC).", "Our DFT code, HSE06 single point (6 atoms, 5×5×5 k-mesh): 28 s on 16 vCPUs (AMD EPYC).", "Our DFT code, r²SCAN single point with band energies (6 atoms, 5×5×5 k-mesh, bands at 4 k-points): 5 s on 4 vCPUs (AMD EPYC).", "Our DFT code, r²SCAN DFPT Γ-point phonons, permittivity and Born charges with their ground state (6 atoms, 5×5×5 k-mesh, 8×8×8 k-mesh for the density and further k-points of its own for the field's response): 36 s on 16 vCPUs (AMD EPYC).", "pydefect, finite-size charge corrections, 7 runs: 2 to 3 s each on 4 vCPUs, summing to 15 s.", "Its runs, timed or not, include those on the perfect crystal, and the semilocal search for the defect's structures."]}}